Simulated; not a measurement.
{"formula": "AlMoO3", "space_group": "P2_1/m", "property": "magnetic ground state among collinear orders", "method": {"name": "r²SCAN+U (U = 2.7 eV on Mo)", "program": "our DFT code", "known_error": "On oxides and halides with a U in our tests, it told rightly whether a magnet has a net moment or is an antiferromagnet in 158 of 184, missed measured ordered moments by 0.3 μB on average, and gave an order to 10 of 11 that really have none. Its competing phases and elements may have used one too. Put on one zero, their energies agreed within 0.13 meV per atom in nine of ten, but about one magnetic run in fifty ended in another state."}, "notes": ["The moments are spins alone, and a site's is that within a sphere whose radius is about 0.4 of its atom's shortest bond. That holds only a third to three quarters of a 4d or 5d ion's spin.", "A label such as O2 counts that element's sites, in the structure's order.", "The gap in r²SCAN+U may be too narrow, but a U on Mo or W can also open a gap in a crystal that is really a metal.", "In r²SCAN+U, our DFT code puts Mo₂O₃, of which our lists have no measured sample, 0.2 eV per Mo below a mixture of Mo and MoO₂, while VASP, whose U acts on differently defined d orbitals, puts it 0.1 above. So the energy of a reaction in which trivalent Mo changes its valence is unsure by a few tenths of an eV per Mo, which can bear on the energy above the hull."], "caution": "Some of these results are doubtful; see the notes after them.", "structure": {"cell": {"a": 5.122, "b": 3.305, "c": 7.214, "beta": 102.64}, "sites": [["Al", "2e", -0.0018, 0.25, 0.1674], ["Mo", "2e", 0.5034, 0.25, 0.6748], ["O", "2e", 0.261, 0.25, 0.391], ["O", "2e", 0.6933, 0.25, 0.2356], ["O", "2e", 0.8741, 0.25, 0.891]], "relaxed_in": "r²SCAN+U (U = 2.7 eV on Mo)", "starting_structure": "a calculated one from the Alexandria database"}, "values": {"magnetic_order": "antiferromagnetic", "kind_of_order_is_decided_in_this_method": true, "net_moment_μB_per_formula_unit": 0.0, "site_moments_μB": {"Mo": [1.72, -1.72], "O2": [0.06, -0.06]}, "list_of_orders": [{"order": "the ground state's order (spins opposed in all of the Mo–Mo pairs at 3.01 Å, none at 4.98 Å and none at 5.12 Å)", "energy_meV_per_magnetic_atom": -199}, {"order": "spins opposed in all of the Mo–Mo pairs at 3.01 Å, none at 4.98 Å and all at 5.12 Å", "energy_meV_per_magnetic_atom": -199}, {"order": "spins opposed in all of the Mo–Mo pairs at 3.01 Å, all at 4.98 Å and none at 5.12 Å", "energy_meV_per_magnetic_atom": -199}, {"order": "spins opposed in all of the Mo–Mo pairs at 3.01 Å, all at 4.98 Å and all at 5.12 Å", "energy_meV_per_magnetic_atom": -199}, {"order": "parallel spins", "energy_meV_per_magnetic_atom": 0}]}, "ground_state": {"method": "r²SCAN+U", "program": "our DFT code", "energy_above_hull_meV_per_atom": 89}, "notes_on_the_results": {"notes": ["By their coarse meshes of k-points, the list's energies can be several meV off.", "Spins are opposed in all of the Mo–Mo pairs at 3.01 Å and in none at 3.31 Å. The spins form (001) layers 2.5 to 4.6 Å apart, two up and two down.", "This is the lowest state found from 21 collinear starts. The list's distances and energies, per Mo, are from rougher runs with fewer k-points, on one structure close to the final one. With the two compared states relaxed and with the full k-points, this state lies 78 meV per Mo below parallel spins. The list leaves out further states, from −105 up.", "A U works against bonds between atoms of Mo or W, and favours moments in their place: in our tests with r²SCAN, it removed the pairs of MoO₂'s measured structure, and took the real La₂Mo₂O₇ from 9 to 67 meV per atom above the hull. Here such atoms have moments and lie near enough to bond, so those moments, the structure and any gap may be false, and the crystal may seem more stable than it is."]}}